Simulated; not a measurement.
{"formula": "Ga4AsP3", "space_group": "P-43m", "property": "band gap", "method": {"name": "HSE06, without phonons or spin–orbit coupling, but for the values that name the coupling", "program": "dft", "known_error": "In our tests on 150 semiconductors to which it gave 1 to 4 eV, HSE06 missed the measured gap by 0.3 eV on average, and was up to about 1 eV too narrow in ionic ones."}, "notes": ["In our tests on 16 gaps under 4 eV, HSE06 with the coupling was 0.2 eV narrower than measured on average, and it can be 1 eV narrower in an ionic crystal."], "structure": {"cell": {"a": 5.505}, "sites": [["Ga", "4e", 0.2542, 0.2542, 0.2542], ["As", "1a", 0, 0, 0], ["P", "3c", 0, 0.5, 0.5]], "relaxed_in": "r²SCAN", "starting_structure": "an ordered model of a disordered alloy, made by putting other elements into a structure from the Materials Project or the Crystallography Open Database and relaxing it with the learned potential PET-OMat"}, "values": {"band_gap_eV": 1.94, "gap_type": "direct", "valence_top_at": "Γ", "conduction_bottom_at": "Γ", "least_direct_gap_eV": 1.94, "band_gap_with_spin_orbit_eV": 1.89}, "measured": ["Measured on GaP0.75As0.25 (alloy, F-43m): band gap 2.12 eV (300 K, indirect, single-crystal epitaxial film, optical measurement)."], "ground_state": {"method": "r²SCAN", "program": "dft", "energy_above_hull_meV_per_atom": 6, "band_gap_eV": 1.57, "magnetic_order": "none"}, "notes_on_the_results": {"notes": ["The gap with spin–orbit coupling is HSE06's, less the 0.05 eV that the coupling takes from the gap in r²SCAN on this structure."]}, "run_times": {"this_property": ["HSE06 single point with band energies (8 atoms, 54 k-points, bands at 1 k-point): 17 s on 16 vCPUs (AMD EPYC).", "r²SCAN+SOC single point with band energies (8 atoms, 54 k-points, with a search for the band edges over many further k-points): 11 s on 16 vCPUs (AMD EPYC).", "Together these used 7.5 vCPU-minutes.", "Of these, the runs added for a study of the band edges with spin–orbit coupling (methods run: r²SCAN+SOC) used 2.9 vCPU-minutes.", "A calculation may also rest on runs that weren't added for it."]}}